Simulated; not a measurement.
{"formula": "CaNiRu", "space_group": "Imma", "property": "orbital make-up of the electronic states", "method": {"name": "r²SCAN, with Löwdin's projections of the states", "program": "our DFT code", "known_error": "In our tests on 61 crystals, our DFT code and VASP agreed within 0.05 eV on a centre and 1 point on a share nine times in ten, but another choice of orbitals often changes a share by 10 to 60% of itself, and typically moves a centre by 0.1 eV, or by 0.3 for an early metal's d and 0.7 for a metal's p."}, "notes": ["Our DFT code projects the states on free atoms' orbitals, made orthogonal by Löwdin's method, and our own script averages over energy, so counts and shares are approximate.", "A shell's centre is the mean energy of the middle 80% of its filled states, over all its element's atoms, and its marks are the means around their 10% and 90% points. Its count includes its share of the bonds, so a formally empty shell has one too.", "Energies are from the Fermi level, and states are counted down to −12 eV. A shell may have gaps between its marks, so its centre is a mean and needn't be a level. Weight in a distant band can pull a mark far out, and the centre too.", "Densities of states are of both spins, and are converged to about 5%, except beside narrow peaks and in dips. Those at the Fermi level are averaged over about 0.1 eV, so beside a steep edge they take in its tail.", "The rest of the states lies in shells that aren't named, such as most elements' outer s, or in no orbital, as between the atoms. Most metals' empty p shells aren't projected on, so their neighbours' counts and shares take in part of that weight.", "The empty d shell of Ca is projected on for the shares, and not for the counts.", "The d shell of Ca is wide enough to take in part of the neighbours' states, so its weight at the Fermi level can be too high."], "caution": "The crystal's structure or ground state is in some doubt; see the notes after the results.", "structure": {"cell": {"a": 4.941, "b": 5.317, "c": 7.553}, "sites": [["Ca", "4e", 0, 0.25, 0.6213], ["Ni", "4a", 0, 0, 0], ["Ru", "4c", 0.25, 0.25, 0.25]], "relaxed_in": "r²SCAN", "starting_structure": "a calculated one from the Alexandria database"}, "values": {"filled_shells": {"Ni 3d": {"electrons_per_atom": 8.9, "centre_eV": -1.85, "lower_mark_eV": -3.2, "upper_mark_eV": -0.7}, "Ru 4d": {"electrons_per_atom": 7.6, "centre_eV": -2.37, "lower_mark_eV": -4.2, "upper_mark_eV": -0.6}}, "states_at_the_fermi_level_per_eV_per_atom": 0.79, "mean_states_per_eV_per_atom_in_ranges_from_the_fermi_level": {"−1.5 to 0 eV": 1.4, "−0.3 to 0 eV": 0.81, "0 to 0.3 eV": 0.78, "0 to 1.5 eV": 0.66}, "shares_at_the_fermi_level_percent": {"Ru 4d": 49, "Ni 3d": 35, "Ca 3d": 7, "the rest": 9}, "states_at_the_fermi_level_per_eV_per_atom_of_its_element": {"Ca 3d": 0.16, "Ni 3d": 0.82, "Ru 4d": 1.17}}, "ground_state": {"method": "r²SCAN", "program": "our DFT code", "energy_above_hull_meV_per_atom": 36, "magnetic_order": "ferromagnetic", "kind_of_order_is_decided_in_this_method": false}, "notes_on_the_results": {"notes": ["Within 1.5 eV of the Fermi level the density of states, per eV and atom and averaged over about 0.1 eV, is highest (2.11) at −1.35 eV. Within 1.5 eV of the Fermi level it is lowest (0.49) at the upper end of that range.", "The remaining notes are on the crystal's structure and ground state.", "The magnetic order is undecided, since the lowest states are too close to rank with confidence. DFT often gives a metal weak moments that the real one lacks, so this one's may not be real."]}, "run_times": {"this_property": ["Our DFT code, r²SCAN single point with density of states, 2 runs (6 atoms, 9×9×9 k-mesh, 16×16×16 k-mesh for the density of states, spin-polarised): 48 to 51 s each on 16 vCPUs (AMD EPYC).", "Of these, the runs added for the analysis of the shells (methods run: r²SCAN) used 13 vCPU-minutes.", "Of these, the runs added for the analysis of the Fermi level (methods run: r²SCAN) used 14 vCPU-minutes.", "A calculation may also rest on runs that weren't added for it."]}}